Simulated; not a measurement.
{"formula": "Zr2Co3Ge", "space_group": "P6_3/mmc", "property": "plasma frequency and Fermi velocity", "method": {"name": "r²SCAN", "program": "The DFT code and BoltzTraP2 26.3.1", "known_error": "In our tests on 28 metals, its plasma frequencies missed the measured ones by 13% in the median and were mostly too high, most of all in the magnets Fe and FeSn, at 1.7 and 2.6 times the measured."}, "notes": ["BoltzTraP2 interpolated the bands from 744 irreducible k-points. The sums over the Fermi surface are at 300 K, without spin–orbit coupling, averaged over magnetic domains. The plasma frequency is Drude's, unscreened. All electrons are taken to have one mean free path λ, which isn't calculated. Correlations that make electrons heavier are left out.", "These are the figures of the magnetic order that is given, and can change much with that order.", "The remaining notes are on the crystal's structure and ground state.", "r²SCAN puts the magnetic metals Cr, Fe and Co too low in energy beside many of their compounds, so one that has been made can seem unstable, most of all where that element is among its competing phases."], "caution": "The crystal's structure or ground state is in some doubt; see the notes after the results.", "structure": {"cell": {"a": 5.037, "c": 7.701}, "sites": [["Zr", "4f", "1/3", "2/3", 0.0624], ["Co", "6h", 0.8288, 0.6576, 0.25], ["Ge", "2a", 0, 0, 0]], "relaxed_in": "r²SCAN", "starting_structure": "a calculated one from the Open Quantum Materials Database"}, "values": {"plasma_frequency_eV": 2.21, "rms_fermi_velocity_1e5_m_per_s": 1.88, "resistivity_times_mean_free_path_1e-16_ohm_m2": 20.4, "lowest_plasma_frequency_eV": 1.94, "highest_plasma_frequency_eV": 2.67, "resistivity_times_mean_free_path_along_best_axis_1e-16_ohm_m2": 14.3, "resistivity_times_mean_free_path_along_worst_axis_1e-16_ohm_m2": 25.9}, "ground_state": {"method": "r²SCAN", "program": "dft", "energy_above_hull_meV_per_atom": 95, "magnetic_order": "antiferromagnetic", "kind_of_order_is_decided_in_this_method": false}, "notes_on_the_results": {"notes": ["The plasma frequency is 1.94 eV in the ab plane and 2.67 along c, with a root mean square of 2.21. On their own k-mesh, these sums have 0.75 states per eV and atom at the Fermi level.", "The resistivity times λ is 25.9 × 10⁻¹⁶ Ω m² in the ab plane and 14.3 along c, with a harmonic mean of 20.4.", "The remaining notes are on the crystal's structure and ground state.", "The magnetic order is undecided, since the lowest states are too close to rank with confidence. DFT often gives a metal weak moments that the real one lacks, so this one's may not be real."]}, "run_times": {"this_property": ["r²SCAN single point with band energies, 13 runs (24 atoms, 280 k-points, spin-polarised): from 64 s (bands at 120 k-points) to 2.8 min (bands at 248 k-points) on 16 vCPUs, summing to 27 min.", "BoltzTraP2, band interpolation and Boltzmann transport, 4 runs (24 atoms, 28 bands): from 5 s (120 irreducible k-points) to 11 s (744 irreducible k-points) on 4 vCPUs (Intel Xeon), summing to 28 s.", "Together these used 7.1 vCPU-hours."]}}